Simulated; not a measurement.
{"formula": "Ba3LaNb3O12", "space_group": "R3m", "property": "band gap under pressure", "method": {"name": "r²SCAN, from cells of slightly less and more volume with the shape and atoms relaxed, at 0 K", "program": "dft", "known_error": "In our tests of r²SCAN on nine mostly stiff crystals without moments, the gap's dE/d ln V was on average 1.0 eV from the measured one and its dE/dP 7 meV per GPa, though a soft crystal's error per GPa can be many times that."}, "notes": ["The remaining notes are on the crystal's structure and ground state.", "In a wide-gap oxide of Ti, V, Nb, Ta, Mo or W, the gap in r²SCAN is typically 0 to 15% below the measured edge of absorption, by our tests."], "caution": "Some of these results are doubtful; see the notes after them.", "values": {"gap_slope_with_pressure_meV_per_GPa": 14.9, "gap_slope_with_log_volume_eV": -1.9, "least_direct_gap_slope_with_log_volume_eV": -1.9, "hydrostatic_bulk_modulus_GPa": 127}, "structure": {"cell": {"a": 5.757, "c": 27.618}, "sites": [["Ba", "3a", 0, 0, 0], ["Ba", "3a", 0, 0, 0.157], ["Ba", "3a", 0, 0, 0.5785], ["La", "3a", 0, 0, 0.4326], ["Nb", "3a", 0, 0, 0.2896], ["Nb", "3a", 0, 0, 0.7134], ["Nb", "3a", 0, 0, 0.8646], ["O", "9b", 0.1639, 0.8361, 0.3292], ["O", "9b", 0.1671, 0.8329, 0.4977], ["O", "9b", 0.1652, 0.8348, 0.7445], ["O", "9b", 0.1679, 0.8321, 0.9129]], "relaxed_in": "r²SCAN", "starting_structure": "a calculated one from the Alexandria database"}, "ground_state": {"method": "r²SCAN", "program": "dft", "energy_above_hull_meV_per_atom": 49, "band_gap_eV": 3.29, "magnetic_order": "none"}, "notes_on_the_results": {"notes": ["With 2% less and more volume (steps of 0.02 in ln V), and the shape and atoms relaxed, the pressure changes by +2.71 and −2.38 GPa, which is a bulk modulus of 127 GPa. Each 1% of volume changes a by 0.29% and c by 0.42%.", "The r²SCAN gap changes by +38 meV when squeezed and by −38 meV when stretched, so dE/d ln V is −1.90 eV and dE/dP is 14.9 meV per GPa.", "The gap stays direct, so the least direct gap has nearly the same slope.", "A small strain leads to a lower energy, so the structure may be unstable, and these results are for it with its symmetry kept."]}, "run_times": {"this_property": ["r²SCAN relaxation in a fixed cell, 5 runs (19 atoms, 196 k-points): from 15 s (4 steps) to 28 s (7 steps) on 16 vCPUs (AMD EPYC), summing to 1.9 min.", "r²SCAN single point with band energies, 3 runs (19 atoms, 32 k-points, bands at 26 k-points): 17 to 20 s each on 4 vCPUs (AMD EPYC), summing to 56 s.", "Together these used 33 vCPU-minutes."]}}